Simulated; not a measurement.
{"formula": "C32H30S2", "space_group": "P-1", "property": "Bader charges", "method": {"name": "r²SCAN+rVV10, with Bader's analysis of the density", "program": "our DFT code", "known_error": "In our tests on over 100 crystals, our DFT code's and VASP's mean charges of an element differed by 0.01 e in the median, and by about 0.3 e at most, in perchlorates, where our DFT code's match a calculation with all the electrons."}, "notes": ["Sites are numbered by element in the order of the structure's list, and are given only where an element's atoms differ by 0.05 e or more.", "A Bader charge is not an oxidation state: in a salt it's usually smaller, and in an alloy it also counts how the atoms share the space.", "Our own script averages the atoms' charges, and gives any maximum of the density on a bond between two like atoms of a non-metal or metalloid to those atoms.", "The remaining notes are on the crystal's structure and ground state.", "In a crystal of molecules, the gap in r²SCAN+rVV10 was typically 35 to 45% narrower than by G₀W₀ in our tests."], "values": {"mean_charges_e": {"C": -0.05, "H": 0.05, "S": 0.05}, "charges_of_unlike_sites_e": {"C1": -0.04, "C2": -0.04, "C3": -0.01, "C4": -0.09, "C5": -0.04, "C6": -0.05, "C7": -0.03, "C8": -0.17, "C9": -0.05, "C10": -0.01, "C11": -0.02, "C12": -0.05, "C13": -0.05, "C14": -0.01, "C15": -0.01, "C16": -0.05, "H1": 0.05, "H2": 0.04, "H3": 0.08, "H4": 0.07, "H5": 0.04, "H6": 0.02, "H7": 0.03, "H8": 0.04, "H9": 0.05, "H10": 0.05, "H11": 0.02, "H12": 0.06, "H13": 0.04, "H14": 0.06, "H15": 0.05}, "mean_basin_volumes_Å3": {"C": 10.9, "H": 6.8, "S": 24.9}}, "structure": {"cell": {"a": 7.268, "b": 7.485, "c": 11.974, "alpha": 78.04, "beta": 77.63, "gamma": 79.99}, "sites": [["C", "2i", 0.0082, 0.2302, 0.326], ["C", "2i", 0.0911, 0.4815, 0.847], ["C", "2i", 0.101, 0.4671, 0.1614], ["C", "2i", 0.125, 0.885, 0.1581], ["C", "2i", 0.148, 0.3236, 0.2508], ["C", "2i", 0.1812, 0.7218, 0.6864], ["C", "2i", 0.2305, 0.576, 0.7724], ["C", "2i", 0.2508, 0.5588, 0.0779], ["C", "2i", 0.2618, 0.7333, 0.3356], ["C", "2i", 0.2796, 0.8492, 0.2277], ["C", "2i", 0.2826, 0.2398, 0.5649], ["C", "2i", 0.4023, 0.7065, 0.4022], ["C", "2i", 0.4174, 0.0912, 0.7452], ["C", "2i", 0.4219, 0.4629, 0.0394], ["C", "2i", 0.4356, 0.2056, 0.6363], ["C", "2i", 0.4436, 0.9339, 0.1875], ["H", "2i", -0.0011, 0.8257, 0.2078], ["H", "2i", 0.048, 0.1187, 0.394], ["H", "2i", 0.0837, 0.0325, 0.1299], ["H", "2i", 0.1296, 0.369, 0.9147], ["H", "2i", 0.1365, 0.6642, 0.3682], ["H", "2i", 0.1944, 0.1287, 0.5884], ["H", "2i", 0.1885, 0.3679, 0.5787], ["H", "2i", 0.2898, 0.7966, 0.6286], ["H", "2i", 0.2952, 0.2859, 0.261], ["H", "2i", 0.2937, 0.0197, 0.7779], ["H", "2i", 0.3417, 0.2547, 0.4721], ["H", "2i", 0.3779, 0.5351, 0.7818], ["H", "2i", 0.3847, 0.6164, 0.4861], ["H", "2i", 0.4394, 0.3148, 0.0693], ["H", "2i", 0.4625, 0.0217, 0.1026], ["S", "2i", 0.1972, 0.7948, 0.0221]], "relaxed_in": "r²SCAN+rVV10", "starting_structure": "a measured one from the Crystallography Open Database"}, "ground_state": {"method": "r²SCAN+rVV10", "program": "our DFT code", "energy_above_hull_meV_per_atom": 144, "magnetic_order": "none"}, "notes_on_the_results": {"notes": ["The basins leave out 2% of the cell, where the density is under 0.001 electrons per bohr³.", "The remaining notes are on the crystal's structure and ground state.", "Its volume ends 5% smaller than in the measured structure from which it began. The calculation leaves out thermal and zero-point expansion."]}, "run_times": {"this_property": ["Our DFT code, r²SCAN+rVV10 single point with Bader charges (64 atoms, 75 k-points): 37 s on 16 vCPUs (AMD EPYC)."]}}